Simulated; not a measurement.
{"material": "amorphous SiO₂/largely crystalline HfO₂ with an oxide layer of 75% Ac and 25% Sr", "family": "dipole layers between amorphous silica and largely crystalline hafnia", "design": {"dopant": "Ac", "codopant": "Sr", "share": 25}, "added_cations_1e14_per_cm2": {"Ac": 5.44, "Sr": 1.81}, "method": "Learned potentials made this structure. NEP89 quenched the two films, and PET-MAD relaxed them, and then, with every mass set to 25 u, melted the middle of the stack at 5000 K, held it at 3200 K for 4.5 ps, cooled it to 1400 K in 9 ps and then to 100 K, and relaxed it. r²SCAN at 500 eV (PAW, Γ point, dipole correction) then relaxed it for up to 12 steps, towards 0.12 eV/Å. Atoms tagged 0 stayed where the potentials put them, and those tagged 2 moved as one body. The undoped stacks' and crystalline oxides' values were calculated beforehand in the DFT code, with the same PAW files. A threshold shift is the vacuum step of a blank, which is the same stack with a layer of HfO₂, less this stack's.", "check_against_measurements": "This method missed its check: for six elements, differences between mean shifts were 0.32 V off, where 0.25 was allowed and predicting no change gives 0.44. That supports a large change's direction, and not its size. The other quantities are unchecked. No measured shift was compared for Ac. Measured with Sr alone, in other stacks: the most negative of five caps of unknown dose (Kirsch et al., Applied Physics Letters, 2008), whose shifts were 0.25 to 0.6 V in size (Sivasubramani et al., VLSI Symposium 2007).", "limits": "There is no silicon channel, gate metal or fixed charge, and the layer was put at the interface by hand. The potentials have no explicit long-range electrostatics. PET-MAD's energies favour large dipoles more than r²SCAN's do, so it probably exaggerates differences between layers. The slab's free faces can set its gap. The melt's height is fixed by an assumed volume for each oxide, which the added thickness mostly repeats.", "note": "This is one small glass. Its step scatters from glass to glass by 0.6 to 1.2 V, depending on the layer, so only the mean of many is a prediction. A state's shares are as the DFT code divides it among the atoms, and another division would give other shares.", "zero_of_the_shifts": "The blank only adds HfO₂ to HfO₂, which should shift nothing, yet its vacuum step lies 0.26 ± 0.05 V from that of the stack with no layer, for an unknown cause. So the zero of these shifts is unsure by about that much, and those from the blank were mostly more negative than the measured ones.", "threshold_shift_of_all_cells_V": {"mean": -0.721, "standard_error": 0.079, "cells": 128, "mean_from_the_stack_with_no_layer": -0.456}, "r2SCAN": {"vacuum_step_hafnia_less_silica_eV": -1.199, "slab_gap_eV": 4.512, "highest_filled_state_shares": {"Si": 0.04, "O": 0.93, "Hf": 0.0, "Sr": 0.0, "Ac": 0.03}, "lowest_empty_state_shares": {"Si": 0.06, "O": 0.62, "Hf": 0.14, "Sr": 0.03, "Ac": 0.15}, "threshold_shift_V": -0.734, "largest_force_left_eV_per_angstrom": 0.116, "dopants": {"Ac": {"effective_coordination_number": 5.41, "oxygen_bond_angstrom": 2.542, "share_of_its_oxygens_on_Si": 0.76, "share_of_its_oxygens_on_Hf": 0.36}, "Sr": {"effective_coordination_number": 5.5, "oxygen_bond_angstrom": 2.538, "share_of_its_oxygens_on_Si": 0.73, "share_of_its_oxygens_on_Hf": 0.36}}, "Si_O_Si_bridges": 37, "oxygens_on_one_Si": 21, "O_O_bonds": 0}, "structure_from_the_learned_potentials": {"cell_angstrom": [10.5, 10.5, 30.0], "elements": "Si O O O O Si Si O O O Si O Si O O Si Si O Si Si O O O O O O O Si O O Si O O O O O O O Si O Si Si O O Si O Si O O O O Si O O O O Si O O O Si O O Si O O Si O O Si Si Si O Hf Hf O O O O O O O O Hf O Hf O O O O O Hf O Hf O Hf O O O O O Hf Hf O O Hf Hf O O O O O Hf Hf O O O O Hf Hf O O O O Hf Hf O O O O Hf Hf O O Hf Hf O Hf Hf O O O Hf O Sr O O O Ac O Ac O O Ac Ac Sr O O O O Ac Ac O", "tags": "0000010110110111001010101011001011000011011001010110110111100001101001002212221211111122212121211221211122121112221111221221121112222221122122111111111111111111111", "positions_angstrom": [[2.89, 8.423, 5.891], [7.888, 6.806, 6.239], [8.286, 2.009, 7.217], [9.665, 8.575, 5.743], [4.387, 8.602, 5.315], [0.305, 1.127, 17.046], [6.776, 9.222, 8.772], [4.335, 3.674, 9.699], [3.315, 4.035, 13.177], [8.072, 8.752, 7.908], [2.338, 7.727, 13.448], [0.898, 5.072, 12.771], [1.938, 3.24, 6.958], [6.053, 8.774, 10.171], [6.729, 6.33, 15.382], [7.647, 5.555, 9.409], [1.843, 8.073, 8.432], [3.144, 2.26, 6.478], [7.054, 7.567, 16.429], [1.388, 6.0, 6.432], [6.047, 1.988, 10.729], [4.971, 0.527, 5.725], [9.846, 5.957, 19.253], [1.742, 9.541, 5.533], [1.662, 2.072, 17.023], [8.966, 5.626, 8.427], [7.898, 5.113, 10.891], [0.637, 5.424, 14.323], [0.643, 9.047, 7.89], [0.4, 2.81, 6.653], [9.14, 0.606, 9.809], [2.182, 4.626, 6.195], [4.731, 9.473, 12.321], [0.389, 0.727, 18.637], [7.006, 9.18, 5.48], [5.868, 2.868, 6.17], [1.496, 6.551, 7.964], [10.315, 5.756, 6.135], [4.072, 10.048, 13.743], [6.391, 6.366, 8.984], [8.16, 8.385, 6.314], [7.28, 1.524, 11.729], [8.656, 1.778, 10.874], [10.125, 0.452, 6.263], [8.85, 5.644, 6.803], [2.38, 2.098, 10.742], [0.329, 9.528, 6.353], [2.302, 8.262, 9.933], [4.987, 1.571, 8.229], [7.638, 0.102, 9.283], [3.058, 6.622, 12.452], [9.874, 1.693, 7.235], [9.992, 10.038, 10.607], [2.87, 0.565, 13.429], [2.157, 7.042, 5.455], [9.621, 5.926, 14.557], [6.26, 9.041, 11.827], [2.454, 4.854, 10.708], [3.46, 8.562, 14.333], [5.635, 9.435, 7.645], [4.702, 1.822, 6.636], [6.578, 3.609, 8.531], [3.113, 8.473, 7.508], [2.473, 5.045, 12.315], [9.437, 1.944, 16.679], [1.97, 3.516, 8.542], [2.724, 3.406, 9.956], [10.328, 1.296, 8.719], [8.047, 4.34, 6.339], [5.512, 2.627, 9.364], [7.188, 3.207, 7.061], [5.518, 9.542, 6.032], [3.471, 2.129, 22.857], [10.47, 0.659, 24.25], [1.779, 7.46, 19.195], [6.966, 2.129, 22.862], [5.215, 4.616, 24.627], [5.221, 7.058, 24.678], [5.205, 9.0, 20.95], [5.222, 9.866, 24.623], [3.373, 3.584, 18.894], [7.162, 6.473, 19.765], [8.813, 8.645, 21.029], [3.331, 10.036, 20.546], [3.436, 8.728, 19.009], [0.032, 4.62, 20.552], [10.467, 4.657, 22.67], [10.465, 7.38, 22.865], [10.476, 9.908, 22.666], [8.87, 0.714, 20.616], [1.723, 9.863, 24.621], [5.295, 7.519, 19.452], [3.468, 4.658, 22.671], [3.442, 4.898, 20.476], [10.468, 2.132, 22.864], [6.803, 4.716, 20.585], [0.265, 3.474, 18.936], [3.469, 7.378, 22.867], [8.716, 4.616, 24.626], [5.473, 2.441, 16.822], [6.973, 7.376, 22.859], [6.087, 4.544, 16.605], [8.708, 7.626, 19.249], [1.296, 7.082, 17.299], [1.723, 1.805, 24.674], [3.471, 0.659, 24.248], [5.118, 2.42, 18.869], [8.714, 7.061, 24.685], [3.605, 6.299, 18.888], [8.434, 7.033, 17.218], [8.643, 3.895, 20.958], [3.475, 9.903, 22.667], [6.969, 5.91, 24.254], [8.717, 3.246, 23.152], [5.074, 0.302, 14.74], [1.723, 8.738, 20.955], [1.217, 8.66, 12.88], [7.073, 8.918, 19.019], [6.968, 0.661, 24.253], [8.718, 8.496, 23.15], [3.631, 1.032, 19.185], [1.716, 4.613, 24.626], [8.722, 9.869, 24.618], [5.093, 6.043, 20.883], [1.841, 2.186, 19.269], [1.718, 8.494, 23.15], [6.435, 4.144, 18.586], [1.675, 0.787, 20.789], [5.172, 3.441, 20.878], [5.216, 1.81, 24.68], [5.218, 3.249, 23.152], [5.222, 8.494, 23.151], [1.712, 7.055, 24.679], [6.969, 9.906, 22.669], [10.464, 5.909, 24.255], [7.199, 10.194, 20.579], [1.791, 3.456, 21.001], [1.719, 3.247, 23.15], [3.466, 5.908, 24.257], [1.665, 5.972, 20.562], [8.716, 1.809, 24.679], [6.97, 4.654, 22.671], [10.486, 10.146, 20.475], [6.313, 1.142, 19.654], [3.524, 6.843, 16.376], [10.468, 8.673, 18.954], [7.53, 8.98, 15.821], [1.021, 4.284, 15.372], [9.686, 4.348, 17.029], [7.57, 3.784, 15.584], [1.684, 10.358, 11.21], [1.633, 6.754, 14.608], [7.26, 2.314, 13.134], [7.509, 5.434, 13.251], [10.246, 8.255, 15.91], [4.294, 6.745, 10.058], [7.134, 10.401, 12.092], [6.733, 7.646, 12.451], [5.741, 7.288, 17.399], [4.357, 4.666, 15.775], [7.218, 1.213, 15.392], [3.201, 2.631, 15.108], [0.433, 10.401, 16.031]]}, "structure_after_r2SCAN": {"cell_angstrom": [10.5, 10.5, 30.0], "elements": "Si O O O O Si Si O O O Si O Si O O Si Si O Si Si O O O O O O O Si O O Si O O O O O O O Si O Si Si O O Si O Si O O O O Si O O O O Si O O O Si O O Si O O Si O O Si Si Si O Hf Hf O O O O O O O O Hf O Hf O O O O O Hf O Hf O Hf O O O O O Hf Hf O O Hf Hf O O O O O Hf Hf O O O O Hf Hf O O O O Hf Hf O O O O Hf Hf O O Hf Hf O Hf Hf O O O Hf O Sr O O O Ac O Ac O O Ac Ac Sr O O O O Ac Ac O", "tags": "0000010110110111001010101011001011000011011001010110110111100001101001002212221211111122212121211221211122121112221111221221121112222221122122111111111111111111111", "positions_angstrom": [[2.89, 8.423, 5.891], [7.888, 6.806, 6.239], [8.286, 2.009, 7.217], [9.665, 8.575, 5.743], [4.387, 8.602, 5.315], [0.13, 1.197, 16.981], [6.776, 9.222, 8.772], [4.343, 3.706, 9.671], [3.264, 4.062, 13.109], [8.072, 8.752, 7.908], [2.262, 7.729, 13.429], [0.838, 5.114, 12.667], [1.938, 3.24, 6.958], [6.016, 8.831, 10.164], [6.53, 6.371, 15.315], [7.631, 5.59, 9.392], [1.843, 8.073, 8.432], [3.144, 2.26, 6.478], [6.908, 7.614, 16.322], [1.388, 6.0, 6.432], [6.021, 1.983, 10.706], [4.971, 0.527, 5.725], [9.622, 6.046, 19.218], [1.742, 9.541, 5.533], [1.474, 2.164, 16.993], [8.966, 5.626, 8.427], [7.806, 5.067, 10.851], [0.564, 5.424, 14.225], [0.643, 9.047, 7.89], [0.4, 2.81, 6.653], [9.122, 0.595, 9.802], [2.182, 4.626, 6.195], [4.651, 9.532, 12.288], [0.222, 0.787, 18.573], [7.006, 9.18, 5.48], [5.868, 2.868, 6.17], [1.496, 6.551, 7.964], [10.315, 5.756, 6.135], [3.976, 10.064, 13.724], [6.41, 6.439, 8.934], [8.16, 8.385, 6.314], [7.256, 1.544, 11.708], [8.635, 1.771, 10.858], [10.125, 0.452, 6.263], [8.85, 5.644, 6.803], [2.409, 2.126, 10.738], [0.329, 9.528, 6.353], [2.314, 8.257, 9.927], [4.987, 1.571, 8.229], [7.624, 0.112, 9.254], [3.006, 6.659, 12.417], [9.874, 1.693, 7.235], [9.944, 10.004, 10.587], [2.745, 0.543, 13.408], [2.157, 7.042, 5.455], [9.557, 5.957, 14.483], [6.187, 9.087, 11.828], [2.458, 4.901, 10.654], [3.392, 8.568, 14.302], [5.635, 9.435, 7.645], [4.702, 1.822, 6.636], [6.578, 3.609, 8.531], [3.113, 8.473, 7.508], [2.426, 5.083, 12.26], [9.263, 2.014, 16.635], [1.97, 3.516, 8.542], [2.735, 3.435, 9.951], [10.328, 1.296, 8.719], [8.047, 4.34, 6.339], [5.503, 2.641, 9.354], [7.188, 3.207, 7.061], [5.518, 9.542, 6.032], [3.278, 2.268, 22.783], [10.277, 0.798, 24.176], [1.583, 7.558, 19.096], [6.773, 2.268, 22.787], [5.022, 4.755, 24.552], [5.028, 7.196, 24.603], [5.013, 9.094, 20.881], [5.029, 10.005, 24.549], [3.184, 3.683, 18.838], [6.986, 6.614, 19.745], [8.631, 8.749, 20.953], [3.15, 10.133, 20.452], [3.236, 8.839, 18.915], [-0.17, 4.709, 20.475], [10.274, 4.796, 22.595], [10.272, 7.519, 22.79], [10.283, 10.047, 22.591], [8.688, 0.815, 20.503], [1.53, 10.002, 24.546], [5.124, 7.626, 19.374], [3.275, 4.796, 22.597], [3.25, 5.012, 20.398], [10.275, 2.27, 22.789], [6.616, 4.838, 20.507], [0.064, 3.545, 18.899], [3.276, 7.517, 22.793], [8.523, 4.755, 24.551], [5.34, 2.501, 16.802], [6.78, 7.515, 22.784], [5.923, 4.587, 16.542], [8.528, 7.734, 19.131], [1.096, 7.121, 17.217], [1.53, 1.944, 24.599], [3.278, 0.798, 24.174], [4.923, 2.528, 18.816], [8.522, 7.2, 24.61], [3.434, 6.408, 18.82], [8.283, 7.092, 17.126], [8.442, 3.991, 20.919], [3.282, 10.042, 22.592], [6.776, 6.049, 24.18], [8.524, 3.385, 23.078], [4.953, 0.33, 14.728], [1.547, 8.838, 20.889], [1.1, 8.646, 12.917], [6.898, 9.044, 18.941], [6.774, 0.8, 24.178], [8.525, 8.635, 23.075], [3.443, 1.131, 19.111], [1.523, 4.752, 24.551], [8.53, 10.008, 24.543], [4.905, 6.158, 20.813], [1.653, 2.277, 19.204], [1.525, 8.633, 23.075], [6.234, 4.265, 18.543], [1.492, 0.882, 20.727], [4.975, 3.574, 20.831], [5.023, 1.948, 24.605], [5.025, 3.387, 23.078], [5.028, 8.633, 23.076], [1.519, 7.194, 24.605], [6.776, 10.045, 22.594], [10.271, 6.048, 24.181], [7.02, 10.296, 20.503], [1.609, 3.563, 20.946], [1.526, 3.386, 23.075], [3.273, 6.047, 24.182], [1.468, 6.066, 20.457], [8.524, 1.948, 24.605], [6.777, 4.793, 22.596], [10.304, 10.238, 20.387], [6.055, 1.256, 19.707], [3.378, 6.893, 16.338], [10.296, 8.752, 18.894], [7.428, 9.008, 15.69], [0.902, 4.232, 15.223], [9.591, 4.454, 16.926], [7.427, 3.864, 15.517], [1.666, 10.374, 11.196], [1.584, 6.714, 14.566], [7.234, 2.396, 13.07], [7.439, 5.381, 13.23], [10.109, 8.332, 15.671], [4.326, 6.793, 10.099], [7.082, 10.434, 12.112], [6.62, 7.67, 12.417], [5.606, 7.404, 17.334], [4.177, 4.714, 15.78], [7.118, 1.254, 15.332], [3.048, 2.618, 15.054], [0.264, 10.493, 15.94]]}, "run_times": ["melt and quench of 2 cells with the learned potential PET-MAD, 64 runs (163 atoms): 2,123 to 6,211 s each on 4 vCPUs (AMD EPYC, Intel Xeon).", "r²SCAN relaxation, 128 runs (163 atoms): 343 to 2,501 s each on 16 vCPUs (AMD EPYC, Intel Xeon).", "HSE06 single point, 4 runs (163 atoms): 776 to 2,224 s each on 16 vCPUs (AMD EPYC, Intel Xeon)."]}